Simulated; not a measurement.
{"formula": "AuSe", "space_group": "C2/m", "property": "relaxed structure and ground state", "method": {"name": "BLYP", "program": "dft", "in_general": "The crystal is relaxed with density functional theory in a plane-wave PAW code, using BLYP, a GGA functional, with spin. DFT starts from a learned potential's guess (PET-MAD or PET-OMat) where that lies near the starting structure, and from the starting structure too where the guess goes far. A few collinear magnetic orders are tried wherever a moment survives, and the relaxation keeps the starting symmetry unless such an order lowers it. All this is at 0 K, for perfectly ordered crystals, without zero-point energy, spin–orbit coupling, a Hubbard U or long-range dispersion forces.", "caveats": ["Another known form has the same space group, so a measurement may be of that."]}, "caution": "Some of these results are doubtful; see the notes after them.", "structure": {"cell": {"a": 21.36, "b": 3.808, "c": 6.672, "beta": 95.08}, "sites": [["Au", "2a", 0, 0, 0], ["Au", "2d", 0, 0.5, 0.5], ["Se", "4i", 0.0576, 0, 0.6961]], "relaxed_in": "BLYP", "starting_structure": "a measured one from the Crystallography Open Database", "before_relaxation": {"space_group": "C2/m", "cell": {"a": 8.355, "b": 3.663, "c": 6.262, "beta": 106.03}, "sites": [["Au", "2a", 0, 0, 0], ["Au", "2d", 0, 0.5, 0.5], ["Se", "4i", 0.162, 0, 0.732]]}}, "values": {"volume_Å3_per_atom": 67.57, "density_g_per_cm3": 3.39, "formation_energy_eV_per_atom": -0.228, "band_gap_eV": 1.08, "least_direct_gap_eV": 1.4, "magnetic_order": "none"}, "measured": ["The calculation began from the structure of COD 1510294 (Rabenau and Schulz, Journal of the Less Common Metals, 1976, doi:10.1016/0022-5088(76)90235-6)."], "notes_on_the_results": {"notes": ["Relaxed AuSe: space group C2/m, 4 atoms in the primitive cell, 67.57 Å³ per atom, 3.39 g/cm³", "Neighbours: Au1 has 2 Se at 2.46 Å (180° apart). Au2 has 4 Se at 2.56 Å [AuSe₄ square, angles 84 to 96°]. Se has 3 Au (1 at 2.46 and 2 at 2.56 Å). The shortest Au–Au distance is 3.81 Å.", "The strongest bonds, judged by their lengths, form layers.", "DFT ends in this structure from a learned potential's guess, which lay near the starting structure.", "Formation energy: −0.228 eV per atom, from fcc Au (space group Fm-3m) and trigonal Se (space group P3_121).", "Magnetism: no moments survive from a start with parallel spins.", "Band gap (BLYP): 1.08 eV, indirect, from the zone-boundary point k = (1, 0, −0.5) to a point near k = (0.23, 0.28, 0). The least direct gap is 1.40 eV, at a point near k = (0.03, 0.17, 0.41). Here k is in the reciprocal axes of the conventional cell."], "on_the_method": {"caveats": ["Its layers, chains or molecules are all but unbound in this functional, so its volume probably depends on where the relaxation stopped."]}}, "run_times": {"this_calculation": ["BLYP single point (4 atoms, 98 k-points, spin-polarised): 6 s on 4 vCPUs (AMD EPYC).", "BLYP relaxation, unconverged (4 atoms, 400 k-points, 30 steps): 1.9 min on 4 vCPUs (AMD EPYC).", "BLYP relaxation, 2 runs (4 atoms, 160 k-points): 7 s (2 steps) and 71 s (20 steps) on 4 vCPUs (AMD EPYC).", "BLYP single point with band energies, 4 runs (4 atoms, 36 k-points, cell with vacuum): from 6 s (bands at 15 k-points) to 11 s (bands at 99 k-points) on 4 vCPUs (AMD EPYC), summing to 31 s.", "Together these used 15 vCPU-minutes."]}}